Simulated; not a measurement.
{"formula": "IrPt4Zn5", "space_group": "P4/mmm", "property": "electric field gradients and quadrupole couplings", "method": {"name": "r²SCAN", "program": "dft", "known_error": "These runs use's own PAW data, which differ from the ground state's."}, "notes": ["The gradients are for atoms at rest. Vzz is the tensor's principal value of largest size. A coupling is the size of eQVzz/h, for the isotope's tabulated quadrupole moment Q (Stone, IAEA, INDC(NDS)-0833, 2021). A site's number counts its element's sites in the structure's order.", "Spin–orbit coupling is left out, which can move the gradients at and beside Ir and Pt. In our tests it moved some heavy elements' by next to nothing, and Bi's in Bi₂Se₃ by over half."], "values": {"sites": {"Ir": {"Vzz_1e21_V_per_m2": 11.7, "asymmetry": 0.0, "Vzz_axis": "along c", "isotope": "191Ir", "quadrupole_coupling_size_MHz": 231, "highest_NQR_line_MHz": 116}, "Pt1": {"Vzz_1e21_V_per_m2": 16.3, "asymmetry": 0.0}, "Pt2": {"Vzz_1e21_V_per_m2": 18.8, "asymmetry": 0.0}, "Zn1": {"Vzz_1e21_V_per_m2": -2.34, "asymmetry": 0.0, "isotope": "67Zn", "quadrupole_coupling_size_MHz": 6.91, "highest_NQR_line_MHz": 2.07}, "Zn2": {"Vzz_1e21_V_per_m2": -1.45, "asymmetry": 0.0, "isotope": "67Zn", "quadrupole_coupling_size_MHz": 4.28, "highest_NQR_line_MHz": 1.28}, "Zn3": {"Vzz_1e21_V_per_m2": -2.23, "asymmetry": 0.0, "isotope": "67Zn", "quadrupole_coupling_size_MHz": 6.58, "highest_NQR_line_MHz": 1.97}}}, "structure": {"cell": {"a": 2.861, "c": 17.165}, "sites": [["Ir", "1a", 0, 0, 0], ["Pt", "2g", 0, 0, 0.198], ["Pt", "2g", 0, 0, 0.3993], ["Zn", "1d", 0.5, 0.5, 0.5], ["Zn", "2h", 0.5, 0.5, 0.0968], ["Zn", "2h", 0.5, 0.5, 0.298]], "relaxed_in": "r²SCAN", "starting_structure": "a calculated one from the Alexandria database"}, "ground_state": {"method": "r²SCAN", "program": "dft", "energy_above_hull_meV_per_atom": 22, "magnetic_order": "none"}, "notes_on_the_results": {"notes": ["By Löwdin's projections in the DFT code, Ir's d orbitals hold 8.46 electrons, and dxy + dx²−y² − (dxz + dyz)/2 − dz² is −0.22, with z along the axis of Vzz. These counts move charge from anions to cations, so they compare only between sites with like neighbours, and to about 0.03 electron. A positive imbalance makes Vzz more positive, but uneven p orbitals, which aren't counted, often outweigh it.", "The gradient at Pt1 and Pt2 is what is left of large parts that cancel.", "The gradient at Ir is less sure than the known error says.", "At Pt1, Pt2, Zn1, Zn2 and Zn3, a coarser mesh of k-points may change the gradient by up to a quarter, or by 0.04 × 10²¹ V/m² where it is small.", "We haven't compared a gradient at Pt1 and Pt2 with measurement, so the known error doesn't cover it."]}, "run_times": {"this_property": ["r²SCAN single point with electric field gradients (10 atoms, 2,904 k-points): 73 s on 4 vCPUs (Intel Xeon).", "r²SCAN single point with electric field gradients on a coarser k-mesh as a check (10 atoms, 1,452 k-points): 32 s on 4 vCPUs (Intel Xeon).", "r²SCAN single point (10 atoms, 576 k-points): 29 s on 4 vCPUs (AMD EPYC).", "Together these used 8.9 vCPU-minutes."]}}